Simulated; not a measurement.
{"property": "formation energy and charge levels of a defect in a 2D semiconductor or insulator", "host": "monolayer MoSi₂N₄ (MoSi₂N₄ type (α₁))", "formula": "MoSi2N4", "defect": "C on an outer site of N", "symbol": "C_N", "series": ["Atoms on an outer site of N, in monolayer MoSi₂N₄, with what is put in changing", "Monolayers with C on the site of an anion, with the host changing"], "method": "Plane-wave PAW DFT in our DFT code, on a free-standing monolayer that repeats only in its plane, with no symmetry and no vibrations. r²SCAN+rVV10 made 55 rough relaxations in a cell of 112 sites at one k-point, from different sites, remade bonds, random moves and net spins, and from the lowest neutral shapes among 120 relaxations in the learned potential PET-MAD and in another. r²SCAN+rVV10 relaxed the lowest few at each charge in the main cell of 252 sites at Γ, and HSE06, which has no dispersion here, relaxed the lowest few of those, and each charge's shape at the next. r²SCAN+rVV10 also tried HSE06's lowest. rev-vdW-DF2 relaxed only r²SCAN+rVV10's lowest, or failing that HSE06's. Each of these three functionals has its own lattice, which is held. Forces were brought under 0.025 eV/Å. The charges from −2 to +2 were tried. The screened hybrid is a single point on HSE06's structure. It is r²SCAN with a share of exact exchange that follows the sheet's calculated screening, from 10% at short range to 100% at long range. Spin–orbit coupling is only in the values that name it, which are single points with any moment along the normal. Each listed charge's lowest state in the main cell was tested by our DFT code's search for lower electronic states. A charged cell is corrected to a lone defect by our own form of the dielectric-slab correction (after Komsa and others, Phys. Rev. X 4, 031044), with r²SCAN+rVV10's static polarisabilities and the far atoms' potentials.", "lab_check_and_known_error": "This kind missed its lab check for levels, sites and ionisation energies, and passed it for the type of doping. The levels were measured by tunnelling in Mo and W dichalcogenides on substrates, while these sheets are free, and are themselves uncertain by 0.1 to 0.35 eV. With spin–orbit shifts added, HSE06's one-electron levels missed 21 measured depths by 0.30 eV on average (14% of the gap, against a mark of 10%), mostly by being shallower, and ordered 87% of clearly different pairs rightly. Its charge transition levels missed 12 by 0.29 eV (15%), the screened hybrid's by 0.27 (14%), and both ordered only 55% rightly. HSE06 had the measured type of doping in 24 of 26 cases, and the site, shape or spin in 10 of 14, some of them measured on thicker crystals, and two hosts' ionisation energies missed by 3% on average. Before doubtful measurements were set aside those were 25 of 29, 10 of 15 and, for three hosts, 6%. No formation energy was checked against a measurement. In r²SCAN+rVV10, and mostly in Mo and W dichalcogenides, a cell about twice as large moved formation energies and levels by 0.02 eV on average (under 1% of the mean energy or gap), though a shallow carrier's can move by 0.2. In that functional VASP repeated 49 formation energies to 0.02 eV on average (0.7% of their mean size), and 99 levels to under 0.01 eV (0.3% of the gap). In 59 cases from across this kind, a search with three times the starts found an HSE06 state that was over 0.1 eV lower (4% of a typical gap) at 10 of 195 charges, by up to 0.85 eV, though at none in a Mo or W dichalcogenide.", "definitions": "A defect counts as named while its guests stay near their sites and no other atom leaves its own by most of a bond. Other defects of the same atoms, such as swaps, weren't searched in full. Charge transition levels are thermodynamic, between the lowest shapes and spins found at each charge, and include the weakly screened energy of charging a sheet in vacuum. Of the band gaps, only the screened hybrid's and G₀W₀'s have that energy too, so a level just beyond another method's edge (a negative depth) can be inside a free sheet's gap. The screened hybrid's depths can be a few tenths of an eV too large, as its gap is mostly wider than G₀W₀'s and lacks spin–orbit coupling. A substrate or a dielectric would narrow the gap, and make donors and acceptors shallower. A carrier spreads over the cell if its mean weight on the outer half of the atoms is over 60% of that on all. A charge that is only such a carrier isn't counted, and a method that doesn't hold a charge has no value for its levels. A defect that is positive at mid-gap acts as a donor, and one that is negative as an acceptor, while a neutral one may still be a deep trap. There two charges are given where a level lies within 0.1 eV, and a neutral defect's spread carrier counts as given up. The screening length is 2π times the in-plane polarisability. One-electron levels are Kohn–Sham eigenvalues above that method's valence band, aligned by the far atoms with no charge correction. They're among the ten bands on either side of the last filled one, less those that spread over the cell. Without spin or spin–orbit coupling each holds two electrons. HSE06's solid reservoirs have r²SCAN+rVV10's cells, which are scaled to its own minimum unless they hold layers, chains or molecules. In a limit that is rich in one of the host's elements, the monolayer sets the other's, and no further compound is considered. A method in which the monolayer is unstable against its elements has no such limits. Heights count from the bent sheet, and nearest atoms are in Å from the defect's middle, with z along the normal. Moments are Hirshfeld's. A small v is a vacancy.", "notes": ["At the charge +2, r²SCAN+rVV10 didn't hold a further hole at the defect.", "At the charge +1, r²SCAN+rVV10 didn't hold a further hole at the defect.", "At the charge -2, r²SCAN+rVV10 didn't hold a further electron at the defect."], "host_values": {"lattice_constants_Å": {"HSE06": [2.883], "r²SCAN+rVV10": [2.89], "rev-vdW-DF2": [2.903]}, "bonds_in_HSE06_Å": {"Si–N": [1.73, 1.74], "Mo–N": [2.07]}, "band_gap_eV": {"HSE06": 2.28, "screened hybrid": 2.85, "r²SCAN+rVV10": 1.9, "rev-vdW-DF2": 1.77, "r²SCAN+rVV10 with spin–orbit coupling": 1.9, "G₀W₀ from r²SCAN, on HSE06's structure": 2.65}, "valence_band_from_the_vacuum_eV": {"HSE06": -5.79, "screened hybrid": -6.03, "r²SCAN+rVV10": -5.47, "rev-vdW-DF2": -5.58, "r²SCAN+rVV10 with spin–orbit coupling": -5.47}, "static_screening_length_in_r²SCAN+rVV10_Å": 49.4, "formation_energy_eV_per_formula_unit": {"HSE06": -7.01, "r²SCAN+rVV10": -7.9, "rev-vdW-DF2": -7.17}}, "formation_energy_when_neutral_eV": {"caution": "Some of these results are doubtful; see the notes after them.", "from graphite and N₂ gas": {"HSE06": 3.74, "r²SCAN+rVV10": 3.58, "rev-vdW-DF2": 3.33}, "notes_on_the_results": {"caution": ["A carrier spreads over the cell, so this value depends on the cell's size. In r²SCAN+rVV10 it moves by +0.09 eV from Γ to the zone's boundary."]}}, "charge_with_the_Fermi_level_at_mid_gap": {"HSE06": "-1", "screened hybrid": "-1", "r²SCAN+rVV10": "-1", "rev-vdW-DF2": "-1"}, "charges_stable_within_the_gap": {"HSE06": [0, -1], "screened hybrid": [0, -1]}, "charge_transition_levels": [{"transition": "(0/-1)", "caution": "Some of these results are doubtful; see the notes after them.", "from_the_vacuum_eV": {"HSE06": -5.34, "screened hybrid": -5.26, "r²SCAN+rVV10": -5.08, "rev-vdW-DF2": -5.19, "r²SCAN+rVV10 with spin–orbit coupling": -5.08}, "above_the_valence_band_eV": {"HSE06": 0.46, "screened hybrid": 0.77, "r²SCAN+rVV10": 0.39, "rev-vdW-DF2": 0.39, "r²SCAN+rVV10 with spin–orbit coupling": 0.39}, "below_the_conduction_band_eV": {"HSE06": 1.83, "screened hybrid": 2.08, "r²SCAN+rVV10": 1.51, "rev-vdW-DF2": 1.37, "r²SCAN+rVV10 with spin–orbit coupling": 1.51}, "notes_on_the_results": {"caution": ["A carrier spreads over the cell, so this is a shallow, band-like level whose depth is mostly set by the cell's size, above all in the screened hybrid. In r²SCAN+rVV10 it moves by -0.09 eV from Γ to the zone's boundary."]}}], "agreement_of_the_methods": "HSE06, r²SCAN+rVV10 and rev-vdW-DF2 agree on the sign of the formation energy from the elements, and span 0.41 eV, or 11% of the largest. HSE06, screened hybrid, r²SCAN+rVV10 and rev-vdW-DF2 agree on its charge at mid-gap. From the vacuum, the 4 functionals' (0/-1) levels span 0.26 eV, or 11% of HSE06's gap.", "states": [{"charge": 0, "method": "HSE06", "net_spin_μB": 1, "structure": "One C lies 0.15 Å outwards from a site of N, with 3 Si at 1.76 Å.", "largest_moments_μB": ["C 0.11", "Mo 0.06", "Mo 0.06", "Mo 0.06"], "Bader_charges_e": ["C -2.73"], "holes_spread_over_the_cell": 1, "one_electron_levels_in_the_gap_eV": {"HSE06": [], "r²SCAN+rVV10 with spin–orbit coupling": []}, "nearest_atoms": ["C 0.00 0.00 3.63", "Si -1.44 0.83 3.04", "Si 0.00 -1.66 3.04", "Si 1.44 0.83 3.04", "N -1.45 0.83 1.25", "N 0.00 -1.67 1.25", "N 1.45 0.83 1.25", "N -1.46 2.53 3.47", "N 1.46 -2.53 3.47", "N 2.92 0.00 3.47", "N 1.46 2.53 3.47", "N -2.92 0.00 3.47", "N -1.46 -2.53 3.47"]}, {"charge": -1, "method": "HSE06", "net_spin_μB": 0, "structure": "One C lies 0.19 Å outwards from a site of N, with 3 Si at 1.76 Å.", "Bader_charges_e": ["C -2.83"], "one_electron_levels_in_the_gap_eV": {"HSE06": [], "r²SCAN+rVV10 with spin–orbit coupling": []}, "charge_correction_eV": 1.16, "nearest_atoms": ["C 0.00 0.00 3.67", "Si -1.42 0.82 3.04", "Si 0.00 -1.64 3.04", "Si 1.42 0.82 3.04", "N -1.45 0.84 1.26", "N 0.00 -1.68 1.26", "N 1.45 0.84 1.26", "N -1.46 2.53 3.48", "N -1.46 -2.53 3.47", "N 2.92 0.00 3.48", "N 1.46 2.53 3.48", "N -2.92 0.00 3.48", "N 1.46 -2.53 3.48"]}], "run_times": ["r²SCAN+rVV10 single point in our DFT code (112 atoms): 21 s on 4 vCPUs (AMD EPYC).", "r²SCAN+rVV10 rough relaxations of the search, up to eight in turn, in our DFT code, 14 runs (112 atoms): 50 to 2,128 s each on 4 vCPUs (AMD EPYC 9755).", "relaxations with a learned potential, and not DFT (112 atoms): 10 s on one shared H100.", "relaxations with the learned potential PET-MAD, and not DFT (112 atoms): 272 s on 16 vCPUs (AMD EPYC).", "r²SCAN+rVV10 single point in our DFT code, 4 runs (252 atoms): 46 to 189 s each on 16 vCPUs (AMD EPYC, AMD EPYC 9755).", "r²SCAN+rVV10 relaxation in our DFT code, 6 runs (252 atoms): 143 to 768 s each on 16 vCPUs (AMD EPYC 9755, Intel Xeon 6975P-C).", "HSE06 single point in our DFT code (252 atoms): 15 s on one H200.", "HSE06 relaxation in our DFT code, 2 runs (252 atoms): 15 to 23 s each on one H100.", "HSE06 search for a lower electronic state in our DFT code, 2 runs (252 atoms): 62 to 77 s each on one H100.", "r²SCAN+rVV10 search for a lower electronic state in our DFT code, 2 runs (252 atoms): 541 to 596 s each on 16 vCPUs (AMD EPYC 9755, Intel Xeon 6975P-C).", "screened hybrid single point in our DFT code (252 atoms): 31 s on one H200.", "screened hybrid single point with a search for a lower electronic state in our DFT code, 2 runs (252 atoms): 62 to 166 s each on one H100.", "rev-vdW-DF2 single point in our DFT code (252 atoms): 52 s on 16 vCPUs (AMD EPYC).", "rev-vdW-DF2 relaxation with a search for a lower electronic state in our DFT code, 2 runs (252 atoms): 146 to 488 s each on 16 vCPUs (AMD EPYC 9755).", "r²SCAN+rVV10 spin–orbit single point in our DFT code (252 atoms): 25 s on one H200.", "r²SCAN+rVV10 spin–orbit single point with a search for a lower electronic state in our DFT code, 2 runs (252 atoms): 29 to 69 s each on one H100."]}